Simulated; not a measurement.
{"formula": "Sr2GaAsSe5", "space_group": "Cmc2_1", "property": "refractive index and optical absorption", "method": {"name": "r²SCAN+rVV10 by independent particles, moved to HSE06's gap, without excitons, local fields, phonons or spin–orbit coupling", "program": "dft", "known_error": "In our tests on 54 crystals with direct gaps over 1.2 eV, it missed the refractive index measured below the gap by 3% on average, while Abbe numbers were about a quarter too high, and absorption near the edge was often only half the measured."}, "notes": ["The onsets share the error of HSE06's gap. In our tests on 150 semiconductors to which it gave 1 to 4 eV, HSE06 missed the measured gap by 0.3 eV on average, and was up to about 1 eV too narrow in ionic ones.", "The remaining notes are on the crystal's structure and ground state.", "The gap in r²SCAN+rVV10 is typically 20 to 30% too narrow, by our tests."], "values": {"refractive_index_at_long_wavelengths": 2.89, "electronic_permittivity": 8.34, "refractive_index_at_589_nm": 3.37, "refractive_index_at_589_nm_by_polarisation": {"along a": 3.67, "along b": 3.0, "along c": 3.42}, "birefringence_at_long_wavelengths": 0.357, "birefringence_at_589_nm": 0.667, "abbe_number": null, "onset_of_direct_absorption_at_1_per_μm_eV": 2.28, "onset_above_band_gap_eV": 0.58, "onset_of_direct_absorption_at_10_per_μm_eV": 2.62, "direct_absorption_at_589_nm_per_μm": 0, "efficiency_of_an_ideal_solar_cell_0.5_μm_thick_by_direct_absorption_percent": 12.3}, "structure": {"cell": {"a": 4.032, "b": 18.259, "c": 12.515}, "sites": [["Sr", "4a", 0, 0.1116, 0], ["Sr", "4a", 0, 0.1283, 0.378], ["Ga", "4a", 0, 0.4358, 0.2418], ["As", "4a", 0, 0.2183, 0.661], ["Se", "4a", 0, 0.0453, 0.6333], ["Se", "4a", 0, 0.2804, 0.0209], ["Se", "4a", 0, 0.3115, 0.3142], ["Se", "4a", 0, 0.3507, 0.6861], ["Se", "4a", 0, 0.4981, 0.905]], "relaxed_in": "r²SCAN+rVV10", "starting_structure": "a calculated one from the Alexandria database"}, "ground_state": {"method": "r²SCAN+rVV10", "program": "dft", "energy_above_hull_meV_per_atom": 16, "magnetic_order": "none"}, "notes_on_the_results": {"notes": ["Every transition is moved up by 0.45 eV, which makes the least direct gap 2.17 eV, as in HSE06. The band gap in HSE06 is 1.69 eV, and without phonons nothing is absorbed between the two.", "The transition across r²SCAN+rVV10's least direct gap, at Γ, is weak: its Kane energy 2|p|²/m is 0.83 eV, as a mean over polarisations (0.00 along a, 2.5 along b and 0.00 along c). The first transition at that point whose mean Kane energy is 1 eV or more lies 0.11 eV higher.", "Some polarisation reaches 1 per μm at 2.22 eV, and at 2.36 eV all of them do, a spread of 0.14 eV. By axis, it is first reached at 2.36 eV along a, 2.22 eV along b and 2.27 eV along c.", "Up to 9 eV, the mean ε₂, smoothed by 0.1 eV, has peaks of 11 at 3.8 eV and 7.7 at 6.7 eV.", "The mean index rises by 0.5632 from 656 to 486 nm, for an Abbe number of 4.2, which doesn't count, since the crystal absorbs at or near those wavelengths.", "Sunlight (AM1.5G) offers 22.7 mA/cm² above the band gap of 1.69 eV, of which a film 500 nm thick on a mirror, with no reflection at its front, absorbs 9.7 by direct transitions. With only the radiative loss of a perfect absorber with that gap, a film's efficiency would be 12.3%. With so indirect a gap a real film also absorbs with a phonon's help, as silicon does, and could be far more efficient."]}, "run_times": {"this_property": ["HSE06 single point with band energies (18 atoms, 60 k-points, bands at 5 k-points): 50 s on 32 vCPUs (AMD EPYC).", "r²SCAN+rVV10 single point with independent-particle optics (18 atoms, 40 k-points, 20-point k-mesh for the optics, 232 bands, k·p interpolation between the k-points): 3.1 min on 4 vCPUs (AMD EPYC).", "r²SCAN+rVV10 single point with independent-particle optics (18 atoms, 40 k-points, 1 k-point for the optics, 52 empty bands): 94 s on 4 vCPUs (AMD EPYC).", "Together these used 45 vCPU-minutes."]}}